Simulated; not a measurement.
{"formula": "SrSbO2F", "space_group": "P2_1/m", "property": "effective masses", "method": {"name": "r²SCAN without spin–orbit coupling or phonons, as the bare bands' conductivity masses, averaged over each edge's carriers at 300 K", "program": "The DFT code and BoltzTraP2 26.3.1", "known_error": "In our tests against HSE06 with spin–orbit coupling, r²SCAN's mean masses were 8% off for the electrons of 12 semiconductors and 13% off for the holes of nine, which were mostly too light."}, "notes": ["A carrier's mass is the harmonic mean over directions.", "The distance to the next band is the least at one k-point, among the states within 0.1 eV of the edge.", "Spin–orbit coupling on its heavy atoms can change the masses markedly.", "Coordinates of k are in the reciprocal axes of the conventional cell.", "The remaining notes are on the crystal's structure and ground state.", "The gap in r²SCAN is typically 20 to 30% too narrow, by our tests."], "values": {"electron_mass_mₑ": 0.89, "electron_masses_by_direction_mₑ": {"along b": 0.57, "along a": 0.63, "normal to the ab plane": 38}, "electron_density_of_states_mass_mₑ": 2.9, "effective_density_of_conduction_states_at_300_K_per_cm3": 1.2e+20, "conduction_bottom_at": "near k = (0.5, 0.39, −0.46)", "distance_to_the_next_conduction_band_eV": 0.2, "hole_mass_mₑ": 1.1, "hole_masses_by_direction_mₑ": {"at 2° from a": 0.55, "along b": 1.1, "at 2° from the normal to the ab plane": 7.4}, "hole_density_of_states_mass_mₑ": 1.5, "effective_density_of_valence_states_at_300_K_per_cm3": 4.6e+19, "valence_top_at": "zone-boundary point k = (0, 0, 0.5)", "distance_to_the_next_valence_band_eV": 1.42}, "structure": {"cell": {"a": 6.42, "b": 4.056, "c": 7.772, "beta": 111.01}, "sites": [["Sr", "2e", 0.225, 0.25, 0.4557], ["Sb", "2e", 0.1766, 0.25, 0.9367], ["O", "2e", 0.0152, 0.25, 0.6752], ["O", "2e", 0.9462, 0.25, 0.0657], ["F", "2e", 0.5643, 0.25, 0.3882]], "relaxed_in": "r²SCAN", "starting_structure": "a calculated one from the Alexandria database"}, "ground_state": {"method": "r²SCAN", "program": "dft", "energy_above_hull_meV_per_atom": 59, "magnetic_order": "none"}, "run_times": {"this_property": ["r²SCAN single point with band energies, 2 runs (10 atoms, 50 k-points): 9 s (bands at 1 k-point) and 14 s (bands at 84 k-points) on 4 vCPUs (AMD EPYC).", "r²SCAN single point with band energies, 4 runs (10 atoms, 50 k-points): from 10 s (bands at 257 k-points) to 15 s (bands at 320 k-points) on 16 vCPUs (AMD EPYC), summing to 51 s.", "BoltzTraP2, band interpolation and Boltzmann transport (10 atoms, 3 bands, 590 irreducible k-points): 6 s on 4 vCPUs (AMD EPYC).", "Together these used 16 vCPU-minutes."]}}